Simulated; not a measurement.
{"formula": "Ca", "space_group": "Fm-3m", "property": "sound speeds, the Debye temperature, and rough estimates of the thermal conductivity", "method": {"name": "Christoffel's equation for sound, starting from the crystal as relaxed in rVV10", "program": "VASP 6.6.1", "run_in": "rVV10", "by_quantity": ["Debye temperature, longitudinal speed of sound, transverse speed of sound: rVV10, from the elastic constants"], "in_general": "The elastic constants, from strained cells in the ground state's own method, give the speeds and the Debye temperature. Cahill's model gives the conductivity of a glass, and Slack's formula a rough one for the crystal, with no scattering calculated and the anharmonicity guessed from Poisson's ratio. In our test on 51 measured crystals, with r²SCAN's elastic constants, Slack's was typically off by a factor of 2.6, either way. The ground state's own program gives the stresses. Our own scripts fit the elastic constants to them, and apply the published formulas."}, "values": {"longitudinal_sound_speed_of_a_polycrystal_in_km/s": 4.13, "shear_sound_speed_of_a_polycrystal_in_km/s": 2.13, "Debye_mean_of_the_sound_speeds_in_km/s": 2.34, "highest_sound_speed_in_any_direction_in_km/s": 4.52, "lowest_sound_speed_in_any_direction_in_km/s": 1.53, "acoustic_impedance_of_a_polycrystal_in_MRayl": 6.8, "Debye_temperature_from_the_elastic_constants_in_K": 203, "least_lattice_thermal_conductivity_at_300_K_by_Cahill's_model_in_W/(m_K)": 0.38, "lattice_thermal_conductivity_at_300_K_by_Slack's_formula_in_W/(m_K)": null}, "structure": {"cell": {"a": 5.453}, "sites": [["Ca", "4a", 0, 0, 0]], "relaxed_in": "rVV10", "starting_structure": "a measured one from the Crystallography Open Database"}, "notes_on_the_results": {"notes": ["Sound, from the elastic constants by VASP's rVV10: in a polycrystal 4.13 km/s lengthwise and 2.13 in shear, from a bulk modulus of 18.1 GPa, a shear modulus of 7.4 GPa and a density of 1.64 g/cm³. Its acoustic impedance is 6.8 MRayl.", "The three waves' speeds in km/s are 3.76, 2.65 and 2.65 along a. Over all directions they range from 1.53 to 4.52.", "Debye temperature: 203 K, from a mean speed of 2.34 km/s, which is over the single crystal's directions and weights the slowest waves most.", "Cahill's model gives 0.38 W/(m K) at 300 K for the conductivity that its lattice would have as a glass, which is roughly the least that it could have.", "In rVV10 it is a metal, whose electrons carry and scatter heat, so Slack's estimate is left out."]}, "run_times": {"this_calculation": ["The learned potential PET-OMat, finite-difference Hessian to precondition DFT's relaxation, 2 runs (1 atom): 1 s each on 4 vCPUs (AMD EPYC).", "VASP, rVV10 relaxation in a fixed cell for the elastic constants, 2 runs (1 atom, 21×21×21 k-mesh, 1 step): 60 to 62 s each on 16 vCPUs (Intel Xeon).", "Together these used 33 vCPU-minutes."]}}